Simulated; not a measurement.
{"formula": "C5H7FO4", "space_group": "P2_1/c", "property": "orbital make-up of the electronic states", "method": {"name": "r²SCAN+rVV10, with Löwdin's projections of the states", "program": "our DFT code", "known_error": "In our tests on 61 crystals, our DFT code and VASP agreed within 0.05 eV on a centre and 1 point on a share nine times in ten, but another choice of orbitals often changes a share by 10 to 60% of itself, and typically moves a centre by 0.1 eV, or by 0.3 for an early metal's d and 0.7 for a metal's p."}, "notes": ["Our DFT code projects the states on free atoms' orbitals, made orthogonal by Löwdin's method, and our own script averages over energy, so counts and shares are approximate.", "A shell's centre is the mean energy of the middle 80% of its filled states, over all its element's atoms, and its marks are the means around their 10% and 90% points. Its count includes its share of the bonds, so a formally empty shell has one too.", "What a shell has below the lowest energy that is counted, as in the 2s bands of N, O and F, is left out, so its count can be short.", "Energies are from the valence-band top, and states are counted down to −12 eV. A shell may have gaps between its marks, so its centre is a mean and needn't be a level. Weight in a distant band can pull a mark far out, and the centre too.", "The shares of the highest filled and the lowest empty state are means over any states that are degenerate with them. Those within 0.3 eV can differ, since a flatter band nearby can outweigh that state.", "The rest of the states lies in shells that aren't named, such as most elements' outer s, or in no orbital, as between the atoms.", "The remaining notes are on the crystal's structure and ground state.", "In a crystal of molecules, the gap in r²SCAN+rVV10 was typically 35 to 45% narrower than by G₀W₀ in our tests."], "values": {"filled_shells": {"C 2p": {"electrons_per_atom": 2.4, "centre_eV": -4.76, "lower_mark_eV": -7.9, "upper_mark_eV": -1.7}, "H 1s": {"electrons_per_atom": 0.7, "centre_eV": -4.48, "lower_mark_eV": -9.6, "upper_mark_eV": -1.4}, "O 2p": {"electrons_per_atom": 4.4, "centre_eV": -3.04, "lower_mark_eV": -6.9, "upper_mark_eV": -0.3}, "F 2p": {"electrons_per_atom": 5.3, "centre_eV": -4.35, "lower_mark_eV": -7.6, "upper_mark_eV": -2.1}}, "shares_within_0.3_eV_of_the_valence_band_top_percent": {"O 2p": 84, "C 2p": 12, "F 2p": 1, "H 1s": 1, "the rest": 2}, "shares_within_0.3_eV_of_the_conduction_band_bottom_percent": {"C 2p": 51, "O 2p": 35, "H 1s": 9, "the rest": 5}, "shares_of_the_highest_filled_state_percent": {"O 2p": 84, "C 2p": 12, "H 1s": 1, "F 2p": 1, "the rest": 2}, "shares_of_the_lowest_empty_state_percent": {"C 2p": 51, "O 2p": 33, "H 1s": 11, "the rest": 5}}, "structure": {"cell": {"a": 6.057, "b": 10.38, "c": 9.189, "beta": 93.1}, "sites": [["C", "4e", 0.0136, 0.1208, 0.2381], ["C", "4e", 0.0679, 0.5007, 0.1849], ["C", "4e", 0.0777, 0.6373, 0.419], ["C", "4e", 0.3787, 0.1049, 0.6023], ["C", "4e", 0.4034, 0.6581, 0.5676], ["H", "4e", 0.0316, 0.7062, 0.1999], ["H", "4e", 0.3132, 0.1115, 0.4901], ["H", "4e", 0.3392, 0.1922, 0.661], ["H", "4e", 0.3427, 0.583, 0.6376], ["H", "4e", 0.3721, 0.7529, 0.6133], ["H", "4e", 0.4217, 0.1457, 0.9494], ["H", "4e", 0.4443, 0.5879, 0.8922], ["O", "4e", 0.0384, 0.1413, 0.9781], ["O", "4e", 0.0542, 0.5841, 0.8602], ["O", "4e", 0.2836, 0.5056, 0.1718], ["O", "4e", 0.2947, 0.648, 0.4239], ["F", "4e", 0.2406, 0.1143, 0.2381]], "relaxed_in": "r²SCAN+rVV10", "starting_structure": "a measured one from the Crystallography Open Database"}, "ground_state": {"method": "r²SCAN+rVV10", "program": "our DFT code", "energy_above_hull_meV_per_atom": 251, "magnetic_order": "none"}, "notes_on_the_results": {"notes": ["The remaining notes are on the crystal's structure and ground state.", "Its volume ends 6% smaller than in the measured structure from which it began. The calculation leaves out thermal and zero-point expansion."]}, "run_times": {"this_property": ["Our DFT code, r²SCAN+rVV10 single point with density of states (68 atoms, 36 k-points, 324-point k-mesh for the density of states): 65 s on 16 vCPUs (AMD EPYC)."]}}